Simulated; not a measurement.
{"formula": "Rb2La2US6", "space_group": "C2/m", "property": "refractive index and optical absorption", "method": {"name": "r²SCAN+rVV10 by independent particles, moved to HSE06's gap, without excitons, local fields, phonons or spin–orbit coupling", "program": "dft", "known_error": "We have no test on magnets, and in our tests on 54 other crystals with direct gaps over 1.2 eV, it missed the refractive index measured below the gap by 3% on average."}, "notes": ["Spin–orbit coupling, which is left out, splits a partly filled f shell, and may change the gap and this spectrum markedly.", "The onsets share the error of HSE06's gap. We have no test on such magnets, and in our tests on four magnetic dioxides of actinides HSE06 missed the measured gap by 0.3 eV on average.", "The remaining notes are on the crystal's structure and ground state.", "A partly filled 5f shell has several states in r²SCAN, and a calculation can end in one that is up to 0.1 eV per atom above the lowest, with another gap and another ranking of the magnetic orders.", "The ground state's moments on uranium are the spins alone, without the orbital moments that spin–orbit coupling brings. The real moments on uranium, and their order, may be quite different, or they may vanish.", "r²SCAN puts the filled 5f levels of uranium too high and the empty ones too low, so the real gap may be much wider than r²SCAN's.", "With spin–orbit coupling a gap in r²SCAN+rVV10 is usually too narrow, so it needn't be nearer the real one than the gap without.", "r²SCAN+rVV10 can choose the wrong magnetic order, or give one to a crystal that really has none."], "caution": "Some of these results are doubtful; see the notes after them.", "values": {"refractive_index_at_long_wavelengths": 2.02, "electronic_permittivity": 4.09, "refractive_index_at_589_nm": 2.09, "refractive_index_at_589_nm_by_polarisation": {"perpendicular to the ab plane": 1.97, "at 9° from a": 2.15, "nearly perpendicular to the ac plane": 2.15}, "birefringence_at_long_wavelengths": 0.15, "birefringence_at_589_nm": 0.178, "abbe_number": null, "onset_of_direct_absorption_at_1_per_μm_eV": 3.47, "onset_above_band_gap_eV": 0.74, "onset_of_direct_absorption_at_10_per_μm_eV": 4.49, "direct_absorption_at_589_nm_per_μm": 0, "efficiency_of_an_ideal_solar_cell_0.5_μm_thick_by_direct_absorption_percent": 2.8}, "structure": {"cell": {"a": 7.316, "b": 12.582, "c": 8.055, "beta": 107.8}, "sites": [["Rb", "4g", 0, 0.1702, 0], ["La", "4h", 0, 0.3342, 0.5], ["U", "2c", 0, 0, 0.5], ["S", "4i", 0.247, 0, 0.3086], ["S", "8j", 0.2218, 0.1602, 0.6915]], "relaxed_in": "r²SCAN+rVV10", "starting_structure": "a calculated one from the Alexandria database"}, "ground_state": {"method": "r²SCAN+rVV10", "program": "dft", "energy_above_hull_meV_per_atom": 46, "magnetic_order": "antiferromagnetic"}, "notes_on_the_results": {"notes": ["Every transition is moved up by 1.78 eV, which makes the least direct gap 2.75 eV, as in HSE06. That is also its band gap, to within 0.02 eV.", "The transition across r²SCAN+rVV10's least direct gap is forbidden or nearly so: its Kane energy 2|p|²/m is under 0.01 eV. No transition at that point up to 3.0 eV higher has a mean Kane energy of 1 eV.", "Direct absorption that is under 1 per μm, but can still matter in a thick piece, begins at the least direct gap of 2.75 eV.", "Some polarisation reaches 1 per μm at 2.83 eV, but from 3.20 to 3.45 eV none does, and only at 3.56 eV do they all. The first polarisation lies at 20° from a and the last at 11° from c, 77° apart. In between, the strongest absorption falls back to 0.00 per μm, at 3.38 eV.", "Up to 10 eV, the mean ε₂, smoothed by 0.1 eV, has peaks of 5.1 at 6.6 eV and 6.2 at 8.5 eV.", "The mean index rises by 0.0565 from 656 to 486 nm, for an Abbe number of 19.3, which doesn't count, since the crystal absorbs at or near those wavelengths.", "Sunlight (AM1.5G) offers 3.7 mA/cm² above the band gap of 2.73 eV, of which a film 500 nm thick on a mirror, with no reflection at its front, absorbs 1.3. With only the radiative loss of a perfect absorber with that gap, a film's efficiency would be 2.8%. That is as uncertain as the absorption near the edge.", "The shift exceeds the gap that it corrects, so the strength of the absorption near the edge is uncertain. Where that absorption is strong, the index is uncertain too, even at long wavelengths. In a magnet one shift for all transitions is crude, and those within an ion's own shell, which colour many such crystals, are missing. Its magnetic order, with its orbitals, has less symmetry than the given structure, and so adds to any difference between polarisations. Domains, or warmth, would average that part out. With uranium, spin–orbit coupling could lower the edge by anything from almost nothing to about 1.2 eV, and no value from this spectrum is corrected for that. If p, d or f levels of uranium form a band edge, spin–orbit coupling mixes them, which can brighten a weak or forbidden transition, though not one that parity forbids, and can shrink the spread between polarisations. r²SCAN+rVV10 misplaces the f levels of La and uranium, so the transitions from or to them are unreliable.", "A weaker band lies below the main absorption, and the onset at 1 per μm may be either's.", "The remaining notes are on the crystal's structure and ground state.", "In its magnetic order, a distortion strains the crystal by up to 0.2%, which is averaged out in the structure that is given."]}, "run_times": {"this_property": ["HSE06 single point with band energies, 2 runs (22 atoms, 18 k-points, bands at 9 k-points, spin-polarised): 38 to 50 min each on 32 vCPUs (Intel Xeon).", "PBEsol+U single point, 2 runs (22 atoms, 4 k-points, spin-polarised): 15 s to 3.6 min each on 4 vCPUs.", "PBEsol+U search for the lowest filling of the orbitals (22 atoms, 4 k-points, spin-polarised, light settings): 3.1 min on 4 vCPUs (AMD EPYC).", "r²SCAN+rVV10 single point with independent-particle optics, with its SCF unconverged, 2 runs (22 atoms, 72 k-points, spin-polarised): 12 min (1 k-point for the optics, 108 empty bands) and 14 min (194 empty bands) on 16 vCPUs (Intel Xeon).", "r²SCAN+rVV10 single point with independent-particle optics, 2 runs (22 atoms, 72 k-points, spin-polarised): 16 min (1 k-point for the optics, 108 empty bands) and 47 min (194 empty bands, k·p interpolation between the k-points) on 32 vCPUs (Intel Xeon).", "Together these used 88 vCPU-hours."]}}